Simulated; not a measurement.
{"formula": "Cd4TeSe3", "space_group": "R3m", "property": "point defect", "of": {"defect": "In on Cd's site", "site": ["Cd", "3a", 0, 0, 0]}, "method": {"name": "r²SCAN+rVV10 supercell at one k-point, searched from several starting structures in PBEsol, corrected for its size, and set against HSE06's band edges", "program": "VASP 6.6.1, with our DFT code for the band edges and the permittivity, and pydefect 0.10.1 for the correction", "known_error": "Twenty donors' levels were 0.15 eV from measured ones on average, but the seven deeper than 0.1 eV were 0.4 off and the worst 1.4; formation energies were 0.5 eV off for Schottky and Frenkel pairs, nearly all in halides, and a like calculation of neutral oxygen vacancies was 0.8 eV off."}, "notes": ["Only the nearest neighbours are listed, so longer bonds may be left out.", "The remaining notes are on the crystal's structure and ground state.", "The ground state's two gaps alone don't show whether spin–orbit coupling has inverted the bands.", "With spin–orbit coupling a gap in r²SCAN+rVV10 is usually too narrow, unless the bands are inverted, so it needn't be nearer the real one than the gap without."], "caution": "Some of these results are doubtful; see the notes after them.", "structure": {"cell": {"a": 4.388, "c": 42.991}, "sites": [["Cd", "3a", 0, 0, 0], ["Cd", "3a", 0, 0, 0.2419], ["Cd", "3a", 0, 0, 0.4943], ["Cd", "3a", 0, 0, 0.747], ["Te", "3a", 0, 0, 0.3074], ["Se", "3a", 0, 0, 0.0612], ["Se", "3a", 0, 0, 0.5559], ["Se", "3a", 0, 0, 0.8085]], "relaxed_in": "r²SCAN+rVV10", "starting_structure": "a calculated one from the Alexandria database"}, "values": {"host_band_gap_eV": 0.92, "stable_charges": [1, 0], "transition_levels": [{"charges": "+1/0", "above_valence_band_eV": 0.9, "below_conduction_band_eV": 0.02, "kind": "shallow donor"}], "formation_energy_with_fermi_level_at_valence_band_top_eV": {"+1": -0.77, "0": 0.13}, "formation_energy_with_fermi_level_in_mid_gap_eV": -0.31, "growth_for_these_energies": {"favours_the_defect": "most", "chemical_potentials_from_elements_at_0_K_eV": {"In": 0.0, "Cd": -0.14}, "in_equilibrium_with": ["the phases into which the crystal would decompose, in its place", "solid CdTe from the Materials Project", "solid InSe from the Materials Project"]}}, "ground_state": {"method": "r²SCAN+rVV10", "program": "our DFT code", "energy_above_hull_meV_per_atom": 14, "magnetic_order": "none"}, "notes_on_the_results": {"notes": ["Charges from +1 to −1 were calculated, in a supercell of 56 atoms whose images lie 11.6 Å apart. There, at one mean-value k-point, away from Γ, VASP relaxed eleven defect structures with PBEsol, and then, with r²SCAN+rVV10, the best at each charge that the defect held. A relaxation stops, often at its first step in the second functional, once it is predicted to gain under 4 meV more in the first or 8 meV in the second, and that gain is counted. One that runs out of steps may have up to 50 meV left. The size correction (after Kumagai and Oba) uses a static permittivity of 9.8 to 10.0 by axis, from our DFT code's perturbation theory with r²SCAN. That functional gives this crystal a direct gap of only 0.53 eV, so the permittivity is a rough one, from a coarse k-mesh that avoids the points of high symmetry. Of three sites it is on the one that is lowest at a charge of +1, by 0.14 and 0.17 eV in PBEsol. Its other charges were started only there, and on another site its levels may differ. Of the four sites that Cd has, only three were calculated.", "Aligned by the mean electrostatic potential, HSE06's valence-band top lies 0.22 eV below r²SCAN+rVV10's, and its conduction-band bottom 0.24 eV above r²SCAN+rVV10's, whose gap is 0.46 eV with the supercell's settings. These values leave out spin–orbit coupling, which narrows the ground state's gap by 0.26 eV. Unless it is said below, a deep level stays put while those edges move, so its depth changes by that edge's shift.", "The level (+1/0) is shallow: no deeper state of its electron was found by a search that began in PBEsol, and a hydrogen-like model with a calculated band mass of 0.11 free-electron masses binds it by roughly 0.015 eV.", "At a charge of +1, it has 1 Se at 2.61 Å and 3 Te at 2.73 Å, where Cd had 1 Se at 2.63 Å and 3 Te at 2.77 Å.", "These energies put the crystal 14 meV per atom above its competing phases of other formulas, which is within the functional's error, so it is taken as level with them, which narrows the chemical potentials' range or fixes them.", "At a charge of −1 the extra electrons spread widely from each of the search's usual starting structures that settled in PBEsol, whose conduction band lies too low. So four distorted starting structures were relaxed again at a k-point where that band lies 0.60 eV higher. The lowest structure that kept those electrons localised was relaxed in r²SCAN+rVV10 at the usual k-point, and kept them there too.", "With the Fermi level at the valence-band top, the formation energy is 2.52 eV at a charge of −1. By these runs that charge is never stable, and in a larger cell the defect may not keep it.", "With the Fermi level less than 0.77 eV above the valence-band top its energy is below zero, so it would form until it had pushed the Fermi level back.", "The remaining notes are on the crystal's structure and ground state.", "Another structure of this formula, one from the Materials Project in space group Pmm2, lies 6 meV per atom below the crystal.", "In r²SCAN+rVV10, a gap as narrow as this crystal's is often half the real one, or less."]}, "run_times": {"this_property": ["Our DFT code, r²SCAN single point, 2 runs (8 atoms): 10 s (49 k-points) and 12 s (196 k-points) on 4 vCPUs (AMD EPYC).", "Our DFT code, r²SCAN single point with band energies, 3 runs (8 atoms): from 11 s (100 k-points, bands at 4 k-points) to 22 s (98 k-points, bands at 59 k-points) on 4 vCPUs (AMD EPYC), summing to 45 s.", "Our DFT code, HSE06 single point (8 atoms, 100 k-points): 40 min on 16 vCPUs (AMD EPYC).", "Our DFT code, r²SCAN DFPT permittivity and Born charges with their ground state (8 atoms, 49 k-points): 7.3 min on 4 vCPUs (AMD EPYC).", "Our DFT code, r²SCAN DFPT Γ-point phonons with their ground state (8 atoms, 49 k-points): 9.7 min on 16 vCPUs (AMD EPYC).", "pydefect, finite-size charge corrections, 11 runs: 2 to 4 s each on 4 vCPUs, summing to 31 s.", "Its runs, timed or not, include those on the perfect crystal, and any on an element, but not those behind its hull of competing phases."]}}